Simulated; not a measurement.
{"formula": "TlFe2PdBr8", "space_group": "Cm", "property": "refractive index and optical absorption", "method": {"name": "r²SCAN+U+rVV10 by independent particles, moved to HSE06's gap, without excitons, local fields, phonons or spin–orbit coupling", "program": "dft", "known_error": "We have no test on magnets, and in our tests on 54 other crystals with direct gaps over 1.2 eV, it missed the refractive index measured below the gap by 3% on average."}, "notes": ["In a magnet one shift for all transitions is crude, and those within an ion's own shell, which colour many such crystals, are missing. With Tl, spin–orbit coupling could lower the edge by anything from almost nothing to about 1.2 eV, and no value from this spectrum is corrected for that. If p, d or f levels of Tl form a band edge, spin–orbit coupling mixes them, which can brighten a weak or forbidden transition, though not one that parity forbids, and can shrink the spread between polarisations.", "Spin–orbit coupling, which is left out, may change the gap and this spectrum.", "The onsets share the error of HSE06's gap. In our tests on 44 magnetic insulators of 3d metals, HSE06 missed the measured gap, mostly an edge of absorption, by 0.7 eV on average, and was usually too wide.", "Coordinates of k are in the reciprocal axes of the conventional cell.", "The remaining notes are on the crystal's structure and ground state.", "r²SCAN+U+rVV10 can choose the wrong magnetic order, or give one to a crystal that really has none.", "With a U, an order of the d orbitals can distort a crystal far more than it really does."], "caution": "The crystal's structure or ground state is in some doubt; see the notes after the results.", "structure": {"cell": {"a": 10.63, "b": 7.424, "c": 9.281, "beta": 98.05}, "sites": [["Tl", "2a", 0, 0, 0], ["Fe", "2a", 0.3513, 0, 0.7277], ["Fe", "2a", 0.5893, 0, 0.3005], ["Pd", "2a", 0.9798, 0, 0.5137], ["Br", "2a", 0.2198, 0, 0.4924], ["Br", "2a", 0.2971, 0, 0.9695], ["Br", "2a", 0.6694, 0, 0.0797], ["Br", "2a", 0.7343, 0, 0.5174], ["Br", "4b", 0.0088, 0.2472, 0.7177], ["Br", "4b", 0.4506, 0.2519, 0.3052]], "relaxed_in": "r²SCAN+U+rVV10 (U = 2.5 eV on Fe)", "starting_structure": "a calculated one from the Alexandria database"}, "values": {"refractive_index_at_long_wavelengths": 2.26, "electronic_permittivity": 5.09, "refractive_index_at_589_nm": 2.65, "refractive_index_at_589_nm_by_polarisation": {"nearly perpendicular to the bc plane": 2.48, "at 4° from c": 2.69, "along b": 2.77}, "birefringence_at_long_wavelengths": 0.022, "birefringence_at_589_nm": 0.286, "abbe_number": null, "onset_of_direct_absorption_at_1_per_μm_eV": 1.59, "onset_above_band_gap_eV": 0.13, "onset_of_direct_absorption_at_10_per_μm_eV": 2.1, "direct_absorption_at_589_nm_per_μm": 10, "efficiency_of_an_ideal_solar_cell_0.5_μm_thick_by_direct_absorption_percent": 27.0}, "ground_state": {"method": "r²SCAN+U+rVV10", "program": "dft", "energy_above_hull_meV_per_atom": 98, "magnetic_order": "ferrimagnetic"}, "notes_on_the_results": {"notes": ["Every transition is moved up by 0.67 eV, which makes the least direct gap 1.56 eV, as in HSE06. The band gap in HSE06 is 1.46 eV, and without a phonon or the flip of a spin nothing is absorbed between the two.", "The transition across r²SCAN+U+rVV10's least direct gap, at a point near k = (0, 0.6, 0.5), is weak: its Kane energy 2|p|²/m is 0.04 eV, as a mean over polarisations. No transition at that point up to 3.0 eV higher has a mean Kane energy of 1 eV.", "Some polarisation reaches 1 per μm at 1.58 eV, and at 1.89 eV all of them do, a spread of 0.31 eV. The first polarisation lies along a and the last along c, 85° apart.", "Up to 9 eV, the mean ε₂, smoothed by 0.1 eV, has peaks of 3.1 at 2.3 eV, 3.3 at 3.7 eV and 3.4 at 6.9 eV.", "Light of 589 nm lies above the direct gap, so the index there is the real part of a complex one, which we haven't tested and which can change fast with the wavelength. The mean index doesn't rise from 656 nm to 486, where it is 2.83 and 2.31, so it has no Abbe number.", "Sunlight (AM1.5G) offers 30.5 mA/cm² above the band gap of 1.46 eV, of which a film 500 nm thick on a mirror, with no reflection at its front, absorbs 25.3 by direct transitions. With only the radiative loss of a perfect absorber with that gap, a film's efficiency would be 27.0%.", "The remaining notes are on the crystal's structure and ground state.", "The crystal's relaxation began in space group C2/m with 12 atoms in the primitive cell, and didn't keep that symmetry.", "The crystal has moments on Pd, which has no U, and in our tests on such compounds the gap in r²SCAN+U+rVV10 was typically a third of HSE06's."]}, "run_times": {"this_property": ["HSE06 single point with band energies (12 atoms, 24 k-points, bands at 5 k-points, spin-polarised): 1.8 min on 16 vCPUs (Intel Xeon).", "r²SCAN+U+rVV10 single point with independent-particle optics (12 atoms, 120 k-points, 60-point k-mesh for the optics, 142 bands, k·p interpolation between the k-points, spin-polarised): 1.9 min on 16 vCPUs (Intel Xeon).", "r²SCAN+U+rVV10 single point with independent-particle optics (12 atoms, 120 k-points, 1 k-point for the optics, 35 empty bands, spin-polarised): 3.3 min on 16 vCPUs (Intel Xeon).", "Together these used 1.8 vCPU-hours."]}}